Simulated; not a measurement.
{"formula": "C15H17N3O4", "space_group": "P-1", "property": "orbital make-up of the electronic states", "method": {"name": "r²SCAN+rVV10, with Löwdin's projections of the states", "program": "our DFT code", "known_error": "In our tests on 61 crystals, our DFT code and VASP agreed within 0.05 eV on a centre and 1 point on a share nine times in ten, but another choice of orbitals often changes a share by 10 to 60% of itself, and typically moves a centre by 0.1 eV, or by 0.3 for an early metal's d and 0.7 for a metal's p."}, "notes": ["Our DFT code projects the states on free atoms' orbitals, made orthogonal by Löwdin's method, and our own script averages over energy, so counts and shares are approximate.", "A shell's centre is the mean energy of the middle 80% of its filled states, over all its element's atoms, and its marks are the means around their 10% and 90% points. Its count includes its share of the bonds, so a formally empty shell has one too.", "Energies are from the valence-band top, and states are counted down to −12 eV. A shell may have gaps between its marks, so its centre is a mean and needn't be a level. Weight in a distant band can pull a mark far out, and the centre too.", "The shares of the highest filled and the lowest empty state are means over any states that are degenerate with them. Those within 0.3 eV can differ, since a flatter band nearby can outweigh that state.", "The rest of the states lies in shells that aren't named, such as most elements' outer s, or in no orbital, as between the atoms.", "The remaining notes are on the crystal's structure and ground state.", "In a crystal of molecules, the gap in r²SCAN+rVV10 was typically 35 to 45% narrower than by G₀W₀ in our tests."], "caution": "Some of these results are doubtful; see the notes after them.", "values": {"filled_shells": {"C 2p": {"electrons_per_atom": 2.7, "centre_eV": -5.26, "lower_mark_eV": -9.5, "upper_mark_eV": -1.4}, "H 1s": {"electrons_per_atom": 0.6, "centre_eV": -6.03, "lower_mark_eV": -10.0, "upper_mark_eV": -3.2}, "O 2p": {"electrons_per_atom": 4.4, "centre_eV": -4.38, "lower_mark_eV": -8.4, "upper_mark_eV": -1.3}, "N 2p": {"electrons_per_atom": 3.9, "centre_eV": -4.5, "lower_mark_eV": -10.1, "upper_mark_eV": -0.9}}, "shares_within_0.3_eV_of_the_valence_band_top_percent": {"C 2p": 48, "N 2p": 44, "O 2p": 6, "H 1s": 1, "the rest": 1}, "shares_within_0.3_eV_of_the_conduction_band_bottom_percent": {"C 2p": 85, "O 2p": 11, "the rest": 4}, "shares_of_the_highest_filled_state_percent": {"C 2p": 47, "N 2p": 44, "O 2p": 7, "H 1s": 1, "the rest": 1}, "shares_of_the_lowest_empty_state_percent": {"C 2p": 83, "O 2p": 12, "H 1s": 1, "the rest": 4}}, "structure": {"cell": {"a": 4.835, "b": 10.979, "c": 13.434, "alpha": 94.09, "beta": 89.06, "gamma": 97.84}, "sites": [["C", "2i", 0.0207, 0.3497, 0.3978], ["C", "2i", 0.027, 0.1304, 0.3962], ["C", "2i", 0.0415, 0.3864, 0.1383], ["C", "2i", 0.0724, 0.769, 0.6416], ["C", "2i", 0.1022, 0.7503, 0.2999], ["C", "2i", 0.1956, 0.7482, 0.9884], ["C", "2i", 0.2141, 0.3674, 0.4745], ["C", "2i", 0.2231, 0.1486, 0.4717], ["C", "2i", 0.2261, 0.8631, 0.0418], ["C", "2i", 0.3256, 0.79, 0.3722], ["C", "2i", 0.3225, 0.2678, 0.5118], ["C", "2i", 0.3184, 0.0785, 0.1617], ["C", "2i", 0.4271, 0.8798, 0.1156], ["C", "2i", 0.4638, 0.7075, 0.412], ["C", "2i", 0.472, 0.3165, 0.919], ["H", "2i", 0.0442, 0.9622, 0.6351], ["H", "2i", 0.0537, 0.5712, 0.6316], ["H", "2i", 0.0959, 0.4593, 0.0876], ["H", "2i", 0.1432, 0.5965, 0.818], ["H", "2i", 0.0964, 0.9312, 0.0256], ["H", "2i", 0.1779, 0.184, 0.7777], ["H", "2i", 0.0996, 0.0447, 0.1763], ["H", "2i", 0.2216, 0.7839, 0.7021], ["H", "2i", 0.2143, 0.3818, 0.1879], ["H", "2i", 0.1938, 0.3894, 0.8373], ["H", "2i", 0.2835, 0.4597, 0.5065], ["H", "2i", 0.3004, 0.0697, 0.5001], ["H", "2i", 0.3518, 0.4893, 0.935], ["H", "2i", 0.344, 0.1113, 0.087], ["H", "2i", 0.3668, 0.8881, 0.3922], ["H", "2i", 0.39, 0.1528, 0.2168], ["H", "2i", 0.4066, 0.6114, 0.3858], ["O", "2i", 0.0057, 0.7318, 0.9159], ["O", "2i", 0.022, 0.1569, 0.7267], ["O", "2i", 0.0353, 0.6426, 0.2679], ["O", "2i", 0.5108, 0.0163, 0.8263], ["N", "2i", 0.3269, 0.4054, 0.8965], ["N", "2i", 0.3427, 0.6586, 0.0054], ["N", "2i", 0.4213, 0.2083, 0.8643]], "relaxed_in": "r²SCAN+rVV10", "starting_structure": "a measured one from the Crystallography Open Database"}, "ground_state": {"method": "r²SCAN+rVV10", "program": "our DFT code", "energy_above_hull_meV_per_atom": 193, "magnetic_order": "none"}, "notes_on_the_results": {"notes": ["What a shell has below the lowest energy that is counted, as in the 2s bands of N, O and F, is left out, so its count can be short. That limit may run through a band here, so the marks and centres of N 2p may depend on it.", "The remaining notes are on the crystal's structure and ground state.", "Its volume ends 9% smaller than in the measured structure from which it began. The calculation leaves out thermal and zero-point expansion."]}, "run_times": {"this_property": ["Our DFT code, r²SCAN+rVV10 single point with density of states (78 atoms, 54 k-points, 300-point k-mesh for the density of states): 3.4 min on 16 vCPUs (AMD EPYC)."]}}